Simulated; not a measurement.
{"formula": "BaMo2F8", "space_group": "Immm", "property": "band gap", "method": {"name": "HSE06, without phonons or spin–orbit coupling", "program": "dft", "known_error": "In our one test on a magnet of a 4d or 5d metal HSE06's gap was about 2 eV wider than the measured one, and in 44 magnetic insulators of 3d metals it missed by 0.7 eV on average."}, "notes": ["Whether the gap is direct is judged in the zone of the magnetic cell, which is twice as large as the crystal's primitive cell and folds its bands.", "Excitations within a partly filled d shell can absorb light far below this gap.", "An atomic sphere holds only a third to three quarters of a 4d or 5d ion's spin.", "The remaining notes are on the crystal's structure and ground state.", "The gap in r²SCAN+U may be too narrow, but a U on Mo or W can also open a gap in a crystal that is really a metal.", "r²SCAN+U can choose the wrong magnetic order, or give one to a crystal that really has none."], "caution": "The crystal's structure or ground state is in some doubt; see the notes after the results.", "structure": {"cell": {"a": 4.125, "b": 8.226, "c": 9.511}, "sites": [["Ba", "2a", 0, 0, 0], ["Mo", "4j", 0.5, 0, 0.3227], ["F", "4g", 0, 0.3431, 0], ["F", "4i", 0, 0, 0.3099], ["F", "8l", 0, 0.3472, 0.3434]], "relaxed_in": "r²SCAN+U (U = 2.7 eV on Mo)", "starting_structure": "a calculated one from the Alexandria database"}, "values": {"band_gap_eV": 4.23, "gap_type": "direct", "least_direct_gap_eV": 4.23, "sizes_of_the_largest_moments_within_atomic_spheres_μB": {"Mo": 1.68}}, "ground_state": {"method": "r²SCAN+U", "program": "dft", "energy_above_hull_meV_per_atom": 43, "band_gap_eV": 4.33, "magnetic_order": "antiferromagnetic"}, "notes_on_the_results": {"notes": ["The remaining notes are on the crystal's structure and ground state.", "The crystal's relaxation began in space group C2/m with 11 atoms in the primitive cell, and ended within 0.03 Å of the higher symmetry of space group Immm.", "A U works against bonds between atoms of Mo or W, and favours moments in their place. In this crystal, atoms of Mo or W have moments, and their polyhedra share edges or faces. Not all such neighbours really bond. But if these do, their moments, their couplings and the gap may be false, and a form with shorter bonds may be more stable."]}, "run_times": {"this_property": ["HSE06 single point with band energies (22 atoms, 18 k-points, bands at 6 k-points, spin-polarised): 35 s on 16 vCPUs (AMD EPYC).", "PBEsol+U single point (22 atoms, 12 k-points, spin-polarised): 13 s on 4 vCPUs (AMD EPYC).", "HSE06 single point (22 atoms, 18 k-points, spin-polarised): 2.8 min on 16 vCPUs (AMD EPYC).", "Together these used 55 vCPU-minutes."]}}